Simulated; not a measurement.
{"formula": "Mg2MnTe3", "space_group": "Cc", "property": "surface energy and band edges", "of": {"face": "(1 1 0)", "terminations": ["Te, with Mg at 0.24 Å, Te at 1.09 Å and Mg at 1.33 Å beneath it as cut", "Mg, with Te at 0.30 Å and Mg at 1.09 Å beneath it as cut"]}, "method": {"name": "r²SCAN+rVV10 on a slab", "program": "dft"}, "notes": ["The cut breaks 8.3 Mg–Te (2.78 to 2.79 Å) bonds per nm², for the two new faces together.", "The slab's two sides differ, so its energy and stress are their means, and any pair of numbers is in the order of the terminations.", "The slab is bare and stoichiometric. A learned potential (PET-OMat) chose its cut.", "The values leave out spin–orbit coupling.", "The remaining notes are on the crystal's structure and ground state.", "Without a U, the gap in r²SCAN+rVV10 of a compound with moments on an open d shell can be several times too narrow.", "With spin–orbit coupling a gap in r²SCAN+rVV10 is usually too narrow, so it needn't be nearer the real one than the gap without.", "r²SCAN+rVV10 can choose the wrong magnetic order, or give one to a crystal that really has none."], "caution": "Some of these results are doubtful; see the notes after them.", "values": {"mean_surface_energy_J_per_m2": null, "ionisation_energy_eV": null, "electron_affinity_eV": null}, "structure": {"cell": {"a": 7.832, "b": 13.558, "c": 7.817, "beta": 109.44}, "sites": [["Mg", "4a", 0, 0.0835, 0], ["Mg", "4a", -0.0004, 0.2514, 0.4998], ["Mn", "4a", 0.4997, 0.0822, 0.5], ["Te", "4a", 0.1217, 0.4197, 0.3702], ["Te", "4a", 0.1229, 0.2532, 0.8773], ["Te", "4a", 0.13, 0.0839, 0.3776]], "relaxed_in": "r²SCAN+rVV10", "starting_structure": "a calculated one from the Alexandria database", "slab": {"atoms": 48, "thickness_A": 26.0, "surface_cell": {"a": 7.83, "b": 7.82, "gamma": 99.6}}}, "ground_state": {"method": "r²SCAN+rVV10", "program": "dft", "energy_above_hull_meV_per_atom": 16, "magnetic_order": "antiferromagnetic"}, "notes_on_the_results": {"notes": ["As cut, the slab has an electric field inside, from a polar cut or from charge that passes between its sides, and it wasn't relaxed. Another termination of this face needn't have one. Such a field tilts a slab's levels, and makes its energy depend on its thickness. So its figures are unreliable, and none is given as a value.", "The remaining notes are on the crystal's structure and ground state.", "The ground state's band edges weren't searched for again with spin–orbit coupling, so its gap with that may be too wide."], "on_the_method": {"known_error": "None applies, since it gives no value."}}, "run_times": {"this_property": ["The learned potential PET-OMat, first guess at the structure, which DFT may not use (24 atoms): 10 s on 4 vCPUs (AMD EPYC).", "The learned potential PET-OMat, screening and relaxations of candidate slabs, 5 runs: from 13 s (at most 96 atoms) to 6.9 min (at most 96 atoms, 12 faces) on 16 vCPUs, summing to 12 min.", "r²SCAN+rVV10 single point, 20 runs (spin-polarised): from 16 s (24 atoms, 24 k-points) to 10 min (48 atoms, 49 k-points, cell with vacuum) on 16 vCPUs, summing to 47 min.", "r²SCAN+rVV10 single point, 3 runs (192 atoms, 2 k-points, spin-polarised, cell with vacuum): 3.3 to 15 min each on 32 vCPUs (Intel Xeon), summing to 24 min.", "r²SCAN+rVV10 relaxation in a fixed cell, 8 runs (spin-polarised, cell with vacuum): from 69 s (24 atoms, 9 k-points, 10 steps) to 5.8 min (48 atoms, 9 k-points, 6 steps) on 16 vCPUs, summing to 24 min.", "r²SCAN+rVV10 relaxation in a fixed cell (192 atoms, 2 k-points, spin-polarised, cell with vacuum, 4 steps): 8.3 min on 32 vCPUs (Intel Xeon).", "r²SCAN+rVV10 single point with band energies, 3 runs (spin-polarised): from 21 s (24 atoms, 12 k-points, bands at 1 k-point) to 14 min (72 atoms, 6 k-points, bands at 17 k-points, cell with vacuum) on 16 vCPUs (Intel Xeon), summing to 24 min.", "r²SCAN+rVV10 single point with band energies (192 atoms, 2 k-points, bands at 10 k-points, spin-polarised, cell with vacuum): 33 min on 32 vCPUs (Intel Xeon).", "HSE06 single point with band energies (24 atoms, 12 k-points, bands at 6 k-points, spin-polarised): 3.8 min on 32 vCPUs (Intel Xeon).", "HSE06 single point, 3 runs (spin-polarised, cell with vacuum): from 2.9 min (48 atoms, 2 k-points) to 5.8 min (24 atoms, 9 k-points) on 16 vCPUs (Intel Xeon), summing to 13 min.", "r²SCAN+rVV10 single point, out of memory (192 atoms, 12 k-points, spin-polarised, cell with vacuum): 17 s on 16 vCPUs (AMD EPYC).", "Together these used 69 vCPU-hours.", "These runs were for 6 cuts of its faces together."]}}